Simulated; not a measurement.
{"formula": "KHoW2O8", "space_group": "C2/c", "property": "lattice thermal conductivity", "of": {"temperature_K": 600}, "method": {"name": "the phonons' Boltzmann equation with three-phonon, four-phonon and isotope scattering, and wave-like tunnelling between branches, on forces from r²SCAN", "program": "Our DFT code, phono3py 4.13 and FourPhonon 1.3, with our own scripts for the force constants", "known_error": "In our test of r²SCAN near 300 K on 7 crystals with such strongly damped phonons, it was typically a factor of 1.4 from the measured value, and mostly too low."}, "notes": ["The crystal is taken as perfectly ordered, and any mixing of its elements on one kind of site, as in a solid solution, would usually lower the conductivity, and greatly if their masses differ widely.", "The conductivity is a mean over directions, for the perfect lattice as it is at 0 K, whether or not that survives to this temperature.", "The force constants were fitted to the forces in 70 randomly displaced supercells, with Born charges found by perturbation theory in our DFT code with r²SCAN.", "The strongest bonds set the cubic forces' share, which says little of a loosely held atom.", "The carriers' medians are weighted by the heat that each mode carries, and that of the free path needn't be the product of the other two. These medians follow whichever modes still carry the heat, so more scattering can raise them.", "Branches are counted from the lowest at each wavevector.", "The phonons' mesh has 250 wavevectors, and a listed mode's share of the heat is that of all its equivalent wavevectors together. The modes nearest Γ also stand for the longer waves that the mesh misses, so their shares, and those of the lowest frequencies, depend on the mesh. The four-phonon rates are sampled at random, so the lifetime and share of a mode that is scattered mostly that way can be far off.", "Tunnelling between branches is in the conductivity, and is left out of the shares of the heat and of the medians.", "The 4f levels of Ho, which scatter phonons and hold heat in a real crystal, are left out.", "Wavevectors q are in the reciprocal axes of the conventional cell. After ≡ comes the shortest equivalent one.", "Our tests of these vibrations against measurement had no crystal with a partly filled 4f shell in the core.", "The values leave out spin–orbit coupling.", "The remaining notes are on the crystal's structure and ground state.", "Ho is calculated as trivalent, with its 4f electrons held in the core, so their moment and levels are left out. Its PAW file is pslibrary's, regenerated with an added f projector that was set by agreement with VASP.", "The gap in r²SCAN is usually too narrow, but the 4f levels that are left out, above all Pr's and Tb's, can really lie inside a wide gap, and make the real one narrower still.", "The ground state's values with spin–orbit coupling are our DFT code's without it, plus the changes that VASP finds in r²SCAN, since our DFT code can't add it with our PAW files that hold 4f electrons in the core."], "caution": "Some of these results are doubtful; see the notes after them.", "values": {"conductivity_W_per_m_K": 1.6, "conductivity_by_axis_W_per_m_K": {"a": 1.5, "b": 1.2, "c": 2.0}, "principal_conductivities_W_per_m_K": [1.2, 1.4, 2.0], "isotopically_pure_conductivity_W_per_m_K": 1.6, "conductivity_in_100_nm_grains_W_per_m_K": 1.5, "conductivity_by_axis_within_one_100_nm_grain_W_per_m_K": {"a": 1.4, "b": 1.1, "c": 1.9}, "frequency_below_which_heat_is_carried_in_100_nm_grains_cm-1": {"50%": 64, "90%": 629}, "percent_of_heat_by_the_lowest_three_branches_in_100_nm_grains": 55, "lattice_thermal_diffusivity_mm2_per_s": 0.54, "isochoric_heat_capacity_MJ_per_m3_K": 2.91, "heat_carriers": {"median_free_path_nm": 4.6, "median_speed_km_per_s": 2.3, "median_lifetime_ps": 2.4, "percent_of_heat_capacity_that_carries_half_the_heat": 1.3}, "frequency_below_which_heat_is_carried_cm-1": {"50%": 58, "90%": 450}, "percent_of_heat_by_frequency_cm-1": {"0 to 100": 66, "100 to 200": 11, "200 to 300": 6, "300 to 400": 5, "400 to 500": 2, "500 to 600": 0, "600 to 700": 3, "700 to 800": 3, "over 800": 4}, "percent_of_heat_by_branch": {"1": 15, "2": 26, "3": 19, "4": 3, "5": 2, "6": 1, "7 to 72": 34}, "modes_that_carry_the_most_heat": [{"branch": 3, "at": "q = (0, 1/5, 0)", "equivalent_wavevectors": 2, "frequency_cm-1": 32, "speed_km_per_s": 4.9, "lifetime_ps": 13, "percent_of_heat": 4.1}, {"branch": 2, "at": "q = (1/5, 1/5, 0)", "equivalent_wavevectors": 4, "frequency_cm-1": 27, "speed_km_per_s": 2.5, "lifetime_ps": 16, "percent_of_heat": 3.1}, {"branch": 3, "at": "q = (1/5, 0, 0)", "equivalent_wavevectors": 2, "frequency_cm-1": 40, "speed_km_per_s": 4.8, "lifetime_ps": 5.0, "percent_of_heat": 2.2}, {"branch": 2, "at": "q = (0, 1/5, 0)", "equivalent_wavevectors": 2, "frequency_cm-1": 19, "speed_km_per_s": 2.8, "lifetime_ps": 19, "percent_of_heat": 2.0}, {"branch": 3, "at": "q = (1/5, 1/5, −1/5)", "equivalent_wavevectors": 4, "frequency_cm-1": 51, "speed_km_per_s": 4.1, "lifetime_ps": 3.4, "percent_of_heat": 1.9}, {"branch": 1, "at": "q = (1/5, 1/5, 0)", "equivalent_wavevectors": 4, "frequency_cm-1": 26, "speed_km_per_s": 2.7, "lifetime_ps": 7.6, "percent_of_heat": 1.8}, {"branch": 3, "at": "q = (1/5, 1/5, 0)", "equivalent_wavevectors": 4, "frequency_cm-1": 48, "speed_km_per_s": 4.4, "lifetime_ps": 2.8, "percent_of_heat": 1.7}, {"branch": 3, "at": "q = (1/5, 0, −1/5)", "equivalent_wavevectors": 2, "frequency_cm-1": 40, "speed_km_per_s": 4.5, "lifetime_ps": 3.7, "percent_of_heat": 1.6}], "heat_capacity_weighted_anharmonic_linewidth_percent_of_frequency": 4.3, "cubic_forces_at_classical_thermal_displacements_percent_of_harmonic": 20, "four_phonon_percent_of_heat_carrying_phonons_scattering": 18, "tunnelling_percent_of_conductivity": 32}, "structure": {"cell": {"a": 10.626, "b": 10.318, "c": 7.532, "beta": 130.8}, "sites": [["K", "4e", 0, 0.2006, 0.25], ["Ho", "4e", 0, 0.7721, 0.25], ["W", "8f", 0.1971, 0.5005, 0.7362], ["O", "8f", 0.0235, 0.3914, 0.9701], ["O", "8f", 0.1252, 0.0816, 0.6883], ["O", "8f", 0.1916, 0.4238, 0.444], ["O", "8f", 0.2248, 0.1579, 0.1243]], "relaxed_in": "r²SCAN", "starting_structure": "a calculated one from the Materials Project"}, "ground_state": {"method": "r²SCAN", "program": "our DFT code", "energy_above_hull_meV_per_atom": 0, "magnetic_order_without_4f_moments": "none"}, "notes_on_the_results": {"notes": ["The direction of the lowest principal value lies along b.", "The conductivity would be 16% higher without four-phonon scattering, and unchanged in the relaxation-time approximation.", "Our own correction for the longest sound waves, which phono3py's mesh samples poorly, gives 9% of the conductivity.", "The grains' walls are taken to scatter every phonon. The conductivity in grains includes 0.50 W/(m K) of tunnelling, which was calculated again with the walls' scattering added to the modes' widths. The values by axis within one grain include tunnelling.", "Tunnelling isn't calculated again for the mean values without four-phonon scattering and with one isotope of each element, but is held at 0.50 W/(m K).", "By the fitted force constants, the lowest optical mode at Γ is 72 cm⁻¹, with 50% of its kinetic energy on Ho and 39% on W; and the lowest mode of the waves that double the cell, at the zone-boundary point q = (1, 0, 0) ≡ (0, 1, 0), is 33 cm⁻¹, with 53% of its kinetic energy on W, 28% on Ho and 18% on O. Under 40 cm⁻¹ the fit can be off by tens of cm⁻¹, and can hide a weak instability. A mode can be low because its atoms are heavy, so these shares needn't show which atom is held most loosely.", "At 600 K its phonons are strongly damped. Heat then also shifts their frequencies, which is left out, and can change the value by a third or more.", "A separate calculation of its harmonic spectrum, by frozen waves, found no imaginary mode at its own wavevectors."]}, "run_times": {"this_property": ["Drawing of randomly displaced supercells: 2 s on 4 vCPUs (Intel Xeon).", "Our DFT code, r²SCAN single point, 74 runs: from 6 s (72 atoms, 4 k-points) to 34 s (120 atoms, 6 k-points) on 16 vCPUs, summing to 19 min.", "Our DFT code, r²SCAN DFPT permittivity and Born charges with their ground state (24 atoms, 3×3×3 k-mesh, 4×4×4 k-mesh for the field's response in a reduced basis): 3.2 min on 16 vCPUs (AMD EPYC).", "phono3py and FourPhonon, phonon Boltzmann transport with three-phonon scattering and randomly sampled four-phonon processes, after a fit of force constants to given forces (24 atoms, 250 three-phonon q-points): 6.8 min on 16 vCPUs (AMD EPYC).", "Together these used 7.7 vCPU-hours."]}}